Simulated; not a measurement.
{"formula": "CdAlCl4", "space_group": "P-1", "property": "orbital make-up of the electronic states", "method": {"name": "r²SCAN+rVV10, with Löwdin's projections of the states", "program": "our DFT code", "known_error": "In our tests on 61 crystals, our DFT code and VASP agreed within 0.05 eV on a centre and 1 point on a share nine times in ten, but another choice of orbitals often changes a share by 10 to 60% of itself, and typically moves a centre by 0.1 eV, or by 0.3 for an early metal's d and 0.7 for a metal's p."}, "notes": ["Our DFT code projects the states on free atoms' orbitals, made orthogonal by Löwdin's method, and our own script averages over energy, so counts and shares are approximate.", "A shell's centre is the mean energy of the middle 80% of its filled states, over all its element's atoms, and its marks are the means around their 10% and 90% points. Its count includes its share of the bonds, so a formally empty shell has one too.", "In our tests against measurement (in arXiv:1505.05245 and arXiv:2007.11150), r²SCAN put the d states of Zn and Cd 1.6 to 3.2 eV too high.", "Energies are from the valence-band top, and states are counted down to −17 eV. A shell may have gaps between its marks, so its centre is a mean and needn't be a level. Weight in a distant band can pull a mark far out, and the centre too.", "The shares of the highest filled and the lowest empty state are means over any states that are degenerate with them. Those within 0.3 eV can differ, since a flatter band nearby can outweigh that state.", "The remaining notes are on the crystal's structure and ground state.", "The gap of a halide in r²SCAN+rVV10 is typically 25 to 35% too narrow, by our tests."], "caution": "Some of these results are doubtful; see the notes after them.", "structure": {"cell": {"a": 6.383, "b": 6.413, "c": 9.267, "alpha": 76.61, "beta": 83.77, "gamma": 60.19}, "sites": [["Cd", "2i", 0.0101, 0.0444, 0.356], ["Al", "2i", 0.3345, 0.4158, 0.2578], ["Cl", "2i", 0.028, 0.7682, 0.1715], ["Cl", "2i", 0.3171, 0.1411, 0.1688], ["Cl", "2i", 0.3334, 0.3343, 0.4923], ["Cl", "2i", 0.3417, 0.5701, 0.8249]], "relaxed_in": "r²SCAN+rVV10", "starting_structure": "a calculated one from the Materials Project"}, "values": {"filled_shells": {"Cd 4d": {"electrons_per_atom": 10.0, "centre_eV": -7.44, "lower_mark_eV": -8.0, "upper_mark_eV": -6.9}, "Al 3p": {"electrons_per_atom": 1.5, "centre_eV": null, "lower_mark_eV": null, "upper_mark_eV": -3.4}, "Cl 3p": {"electrons_per_atom": 5.5, "centre_eV": -3.08, "lower_mark_eV": -5.0, "upper_mark_eV": -1.9}}, "shares_within_0.3_eV_of_the_valence_band_top_percent": {"Cl 3p": 30, "Cd 4d": 1, "the rest": 69}, "shares_within_0.3_eV_of_the_conduction_band_bottom_percent": {"Cl 3p": 12, "Al 3p": 6, "the rest": 82}, "shares_of_the_highest_filled_state_percent": {"Cl 3p": 30, "Cd 4d": 1, "the rest": 69}, "shares_of_the_lowest_empty_state_percent": {"Cl 3p": 9, "Al 3p": 6, "the rest": 84}}, "ground_state": {"method": "r²SCAN+rVV10", "program": "our DFT code", "energy_above_hull_meV_per_atom": 12, "magnetic_order": "none"}, "notes_on_the_results": {"notes": ["Part of Al 3p lies far down, among the s bands, which pull its lower mark down to −15.5 eV, and can pull its centre too, which comes out at −8.83 eV, so neither is given as a value.", "The rest of the states lies in shells that aren't named, such as most elements' outer s, or in no orbital, as between the atoms. At the valence-band top and conduction-band bottom it is so large that the named shells are a poor description. Most metals' empty p shells aren't projected on, so their neighbours' counts and shares take in part of that weight."]}, "run_times": {"this_property": ["Our DFT code, r²SCAN+rVV10 single point with density of states (12 atoms, 75 k-points, 600-point k-mesh for the density of states): 38 s on 16 vCPUs (AMD EPYC)."]}}